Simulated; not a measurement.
{"formula": "NbNiRh2", "space_group": "P4/mmm", "property": "orbital make-up of the electronic states", "method": {"name": "r²SCAN, with Löwdin's projections of the states", "program": "our DFT code", "known_error": "In our tests on 61 crystals, our DFT code and VASP agreed within 0.05 eV on a centre and 1 point on a share nine times in ten, but another choice of orbitals often changes a share by 10 to 60% of itself, and typically moves a centre by 0.1 eV, or by 0.3 for an early metal's d and 0.7 for a metal's p."}, "notes": ["Our DFT code projects the states on free atoms' orbitals, made orthogonal by Löwdin's method, and our own script averages over energy, so counts and shares are approximate.", "A shell's centre is the mean energy of the middle 80% of its filled states, over all its element's atoms, and its marks are the means around their 10% and 90% points. Its count includes its share of the bonds, so a formally empty shell has one too.", "Energies are from the Fermi level, and states are counted down to −12 eV, or −17 for Nb 4d. A shell may have gaps between its marks, so its centre is a mean and needn't be a level. Weight in a distant band can pull a mark far out, and the centre too.", "Densities of states are of both spins, and are converged to about 5%, except beside narrow peaks and in dips. Those at the Fermi level are averaged over about 0.1 eV, so beside a steep edge they take in its tail.", "The rest of the states lies in shells that aren't named, such as most elements' outer s, or in no orbital, as between the atoms. Most metals' empty p shells aren't projected on, so their neighbours' counts and shares take in part of that weight.", "The remaining notes are on the crystal's structure and ground state.", "r²SCAN can give a metal moments that are too large, or that the real one lacks, and can choose the wrong order."], "values": {"filled_shells": {"Nb 4d": {"electrons_per_atom": 4.1, "centre_eV": -3.48, "lower_mark_eV": -5.5, "upper_mark_eV": -1.1}, "Ni 3d": {"electrons_per_atom": 8.7, "centre_eV": -2.08, "lower_mark_eV": -4.0, "upper_mark_eV": -0.8}, "Rh 4d": {"electrons_per_atom": 8.3, "centre_eV": -3.17, "lower_mark_eV": -5.2, "upper_mark_eV": -1.0}}, "states_at_the_fermi_level_per_eV_per_atom": 0.4, "mean_states_per_eV_per_atom_in_ranges_from_the_fermi_level": {"−1.5 to 0 eV": 1.12, "−0.3 to 0 eV": 0.45, "0 to 0.3 eV": 0.5, "0 to 1.5 eV": 0.79}, "shares_at_the_fermi_level_percent": {"Rh 4d": 47, "Ni 3d": 33, "Nb 4d": 11, "the rest": 9}, "states_at_the_fermi_level_per_eV_per_atom_of_its_element": {"Nb 4d": 0.18, "Ni 3d": 0.53, "Rh 4d": 0.38}}, "structure": {"cell": {"a": 3.862, "c": 3.688}, "sites": [["Nb", "1a", 0, 0, 0], ["Ni", "1c", 0.5, 0.5, 0], ["Rh", "2e", 0, 0.5, 0.5]], "relaxed_in": "r²SCAN", "starting_structure": "a calculated one from the Alexandria database"}, "ground_state": {"method": "r²SCAN", "program": "our DFT code", "energy_above_hull_meV_per_atom": 2, "magnetic_order": "ferromagnetic"}, "notes_on_the_results": {"notes": ["Within 1.5 eV of the Fermi level the density of states, per eV and atom and averaged over about 0.1 eV, is highest (1.83) at −1.35 eV. Within 1.5 eV of the Fermi level it is lowest (0.30) at +0.50 eV."]}, "run_times": {"this_property": ["Our DFT code, r²SCAN single point with density of states (4 atoms, 810 k-points, 5,202-point k-mesh for the density of states, spin-polarised): 40 s on 4 vCPUs (AMD EPYC)."]}}